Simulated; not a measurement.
{"formula": "LaMg3Bi3", "space_group": "R-3", "property": "point defect", "of": {"defect": "Mg on La's site"}, "method": {"name": "r²SCAN+rVV10 supercell at one k-point, searched from several starting structures in PBEsol, corrected for its size, and set against HSE06's band edges", "program": "VASP 6.6.1, with our DFT code for the band edges and the permittivity, and pydefect 0.10.1 for the correction"}, "notes": ["Charges from +1 to −1 were calculated, in a supercell of 56 atoms whose images lie 12.2 Å apart. There, at one mean-value k-point, away from Γ, VASP relaxed eight defect structures with PBEsol, and then, with r²SCAN+rVV10, the best at each charge that the defect held. A relaxation stops, often at its first step in the second functional, once it is predicted to gain under 4 meV more in the first or 8 meV in the second, and that gain is counted. One that runs out of steps may have up to 50 meV left. The size correction (after Kumagai and Oba) uses a static permittivity of 18 to 24 by axis.", "Only the nearest neighbours are listed, so longer bonds may be left out.", "The remaining notes are on the crystal's structure and ground state.", "Without spin–orbit coupling, the gap in r²SCAN+rVV10 of a compound of Pb, Bi or Po can be far wider than the real one, as it is in PbTe and Bi₂Te₃.", "With spin–orbit coupling a gap in r²SCAN+rVV10 is usually too narrow, so it needn't be nearer the real one than the gap without."], "caution": "Some of these results are doubtful; see the notes after them.", "structure": {"cell": {"a": 8.25, "c": 22.95}, "sites": [["La", "6c", 0, 0, 0.1663], ["Mg", "18f", 0.0022, 0.3343, 0.6235], ["Bi", "18f", 0.0014, 0.3319, 0.42]], "relaxed_in": "r²SCAN+rVV10", "starting_structure": "a guess, made by putting other elements into another crystal's structure, and relaxing or resizing it with learned potentials"}, "values": {"host_band_gap_eV": 1.04, "stable_charges": [0, -1], "transition_levels": [{"charges": "0/-1", "above_valence_band_eV": 0.01, "below_conduction_band_eV": 1.03, "kind": "shallow acceptor"}], "formation_energy_with_fermi_level_at_valence_band_top_eV": {"0": 0.75, "-1": 0.76}, "formation_energy_with_fermi_level_in_mid_gap_eV": 0.24, "growth_for_these_energies": {"favours_the_defect": "most", "chemical_potentials_from_elements_at_0_K_eV": {"Mg": -0.52, "La": -2.68}, "in_equilibrium_with": ["elemental Bi", "solid Mg₃Bi₂ from the Materials Project"]}, "opposite_growth": {"chemical_potentials_from_elements_at_0_K_eV": {"Mg": 0.0, "La": -1.8}, "in_equilibrium_with": ["elemental Mg", "solid LaBi from the Materials Project"], "adds_to_formation_energy_eV": 0.36}}, "ground_state": {"method": "r²SCAN+rVV10", "program": "our DFT code", "energy_above_hull_meV_per_atom": 0, "magnetic_order": "none"}, "notes_on_the_results": {"notes": ["Aligned by the mean electrostatic potential, HSE06's valence-band top lies 0.05 eV below r²SCAN+rVV10's, and its conduction-band bottom 0.05 eV above r²SCAN+rVV10's, whose gap is 0.95 eV with the supercell's settings. These values leave out spin–orbit coupling, which narrows the ground state's gap by 0.48 eV. Unless it is said below, a deep level stays put while those edges move, so its depth changes by that edge's shift.", "The level (0/−1) is shallow: no deeper state of its hole was found by a search that began in PBEsol, and a hydrogen-like model with a calculated band mass of 0.35 free-electron masses binds it by roughly 0.012 eV.", "At a charge of −1, it has 6 Bi at 3.20 to 3.25 Å and 6 Mg at 3.93 to 3.96 Å, where La had 6 Bi at 3.31 Å and 6 Mg at 3.94 to 3.97 Å.", "Much of the conduction-band bottom lies on La, whose 4f levels r²SCAN+rVV10 misplaces, so the defect's levels are less sure than usual.", "With the Fermi level less than 0.28 eV below the conduction-band bottom its energy is below zero, so it would form until it had pushed the Fermi level back."], "on_the_method": {"known_error": "This sort of defect wasn't checked systematically, but donors' levels deeper than 0.1 eV were 0.4 eV from measured ones on average, and anion vacancies' 0.6 eV; formation energies were 0.5 eV off for Schottky and Frenkel pairs, nearly all in halides, and a like calculation of neutral oxygen vacancies was 0.8 eV off."}}, "run_times": {"this_property": ["Our DFT code, r²SCAN single point, 2 runs (14 atoms): 7 s (25 k-points) and 18 s (98 k-points) on 4 vCPUs (AMD EPYC).", "Our DFT code, r²SCAN single point with band energies, 2 runs (14 atoms, 25 k-points): 8 s (bands at 32 k-points) and 15 s (bands at 44 k-points) on 16 vCPUs (AMD EPYC).", "Our DFT code, r²SCAN single point with band energies (14 atoms, 25 k-points, bands at 15 k-points): 11 s on 4 vCPUs (AMD EPYC).", "Our DFT code, HSE06 single point with band energies (14 atoms, 50 k-points, bands at 1 k-point): 2.5 min on 16 vCPUs (AMD EPYC).", "Our DFT code, r²SCAN single point with band energies (14 atoms, 50 k-points, bands at 4 k-points): 26 s on 4 vCPUs (Intel Xeon).", "Our DFT code, r²SCAN DFPT Γ-point phonons, permittivity and Born charges with their ground state (14 atoms, 4×4×4 k-mesh, 6×6×6 k-mesh for the density and further k-points of its own for the field's response): 3.4 min on 16 vCPUs (AMD EPYC).", "pydefect, finite-size charge corrections, 7 runs: 2 to 3 s each on 4 vCPUs (Intel Xeon), summing to 15 s.", "Its runs, timed or not, include those on the perfect crystal, and any on an element, but not those behind its hull of competing phases."]}}